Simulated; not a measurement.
{"formula": "CsLiLa2S4", "space_group": "Cmcm", "property": "electric field gradients and quadrupole couplings", "method": {"name": "r²SCAN+rVV10", "program": "dft", "known_error": "In our tests on 74 crystals, 83 quadrupole couplings of various elements lay typically 10% from the measured ones, and within 25% four times in five, though small ones can be far off."}, "notes": ["The gradients are for atoms at rest. Vzz is the tensor's principal value of largest size. A coupling is the size of eQVzz/h, for the isotope's tabulated quadrupole moment Q (Stone, IAEA, INDC(NDS)-0833, 2021). A site's number counts its element's sites in the structure's order.", "The remaining notes are on the crystal's structure and ground state.", "The gap in r²SCAN+rVV10 is typically 20 to 30% too narrow, by our tests."], "caution": "Some of these results are doubtful; see the notes after them.", "structure": {"cell": {"a": 4.265, "b": 14.385, "c": 14.502}, "sites": [["Cs", "4c", 0, 0.1047, 0.25], ["Li", "4c", 0, 0.8288, 0.25], ["La", "8f", 0, 0.3662, 0.0589], ["S", "4a", 0, 0, 0], ["S", "4c", 0, 0.4119, 0.25], ["S", "8f", 0, 0.2572, 0.6067]], "relaxed_in": "r²SCAN+rVV10", "starting_structure": "a calculated one from the Alexandria database"}, "values": {"sites": {"Cs": {"Vzz_1e21_V_per_m2": -3.92, "asymmetry": 0.56, "isotope": "133Cs", "quadrupole_coupling_size_MHz": 0.325, "highest_NQR_line_MHz": 0.067}, "Li": {"Vzz_1e21_V_per_m2": -0.07, "asymmetry": 0.57, "isotope": "7Li", "quadrupole_coupling_size_MHz": 0.067, "highest_NQR_line_MHz": 0.036}, "La": {"Vzz_1e21_V_per_m2": 3.26, "asymmetry": 0.36, "Vzz_axis": "at 83° to its shortest bond (to S)", "isotope": "139La", "quadrupole_coupling_size_MHz": 16.3, "highest_NQR_line_MHz": 3.44}, "S1": {"Vzz_1e21_V_per_m2": 1.1, "asymmetry": 0.78, "isotope": "33S", "quadrupole_coupling_size_MHz": 1.85, "highest_NQR_line_MHz": 1.02}, "S2": {"Vzz_1e21_V_per_m2": 1.05, "asymmetry": 0.81, "isotope": "33S", "quadrupole_coupling_size_MHz": 1.76, "highest_NQR_line_MHz": 0.97}, "S3": {"Vzz_1e21_V_per_m2": 0.73, "asymmetry": 0.64, "isotope": "33S", "quadrupole_coupling_size_MHz": 1.23, "highest_NQR_line_MHz": 0.655}}}, "ground_state": {"method": "r²SCAN+rVV10", "program": "dft", "energy_above_hull_meV_per_atom": 0, "magnetic_order": "none"}, "notes_on_the_results": {"notes": ["Where the asymmetry is near 1, Vzz's sign and axis say little."]}, "run_times": {"this_property": ["r²SCAN+rVV10 single point with electric field gradients (16 atoms, 96 k-points): 12 s on 16 vCPUs (Intel Xeon)."]}}